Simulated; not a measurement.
{"material": "BaTiO₃/LaAl₀.₇₅Lu₀.₂₅O₃ on SrTiO₃(001)", "family": "junctions of perovskite oxides", "design": {"substrate": "SrTiO3", "face": "001", "first": "BaTiO3", "second": "LaAl0.75Lu0.25O3"}, "junction": "BaTiO₃/LaAl₀.₇₅Lu₀.₂₅O₃ on SrTiO₃(001)", "structure": "perovskite", "substrate": "SrTiO₃", "face": "(001)", "method": {"program": "dft", "version": "0.2.0 for most permittivities and relaxations of superlattices for the spin–orbit shift of a valence edge with Lu 4f", "settings": "PAW at 520 eV. Each layer is relaxed in r²SCAN as a strained bulk crystal. Its band edges are those of a dielectric-dependent hybrid, which is PBE0 with its share of exact exchange set once to the inverse of the layer's electronic permittivity in r²SCAN. r²SCAN adds the shifts from a finer k-mesh and from spin–orbit coupling. The potentials at the atoms of an r²SCAN superlattice line up the two layers, whose middles are held while the interfaces relax, and the barriers are the mean of its two interfaces'. Its mesh is 2×2×2 wherever r²SCAN's shifts on that are within 0.02 eV of those on the hybrids' usual mesh."}, "check_against_measurements": {"summary": "The barrier for holes was compared with five measured junctions (Schafranek et al., 2011; Treske et al., 2015; Baniecki et al., 2017; Kim et al., 2019; Hoffmann et al., 2026), which are too few for a verdict. Two of the five are photoemission values that their authors think 0.3 and 0.4 eV too small, and two more junctions were left out since laboratories disagree. Its mean error was 0.58 eV in a value, more than the measured values' mean size of 0.34 eV, and 0.43 eV in a change between two junctions, which beats predicting no change (0.73 eV) only through one of the five. Two barriers calculated as 1.1 eV were measured as 0.16 and 0.30 eV, and one calculated as −0.54 eV as 0.15 eV. HSE06, which hadn't been chosen beforehand, did better on the same five, with 0.37 eV in a value and 0.16 eV in a change. The barrier for electrons did worse than predicting no change, with a mean error of 1.2 eV on six junctions, whose values were derived from valence offsets and gaps, or from tunnelling fits that their authors call underestimates (Kim et al., 2017 and 2019; Cho et al., 2021). Alloys and the gaps are unchecked.", "properties": {"barrier for holes": {"bar": "missed, with too few cases, an error in a change of 0.43 eV, against a bar of 0.35 and 0.73 for predicting no change, and an error in a value of 0.58 eV, against a bar of 0.17", "least_change_taken_as_resolved": "0.75 eV"}}, "failed": {"barrier for electrons": "an error in a change of 0.83 eV, against a bar of 0.13 and 0.27 for predicting no change"}}, "warnings": "An alloy is one small ordered cell, the interfaces are undoped, and the atoms don't vibrate. Whether a layer could be grown, or would relax its strain, separate or take another structure, is untested. Each bulk layer keeps a centre of inversion, so a ferroelectric is calculated unpolarised. The superlattice's free planes can polarise. In five junctions with a titanate, barring their moves in the plane changed the r²SCAN line-up by up to 0.05 eV. Relaxed in the DFT code's r²SCAN, eleven alloys' lattice constants lay from 0.1% below to 0.8% above the interpolated ones, so an alloy's strains can be out by that much. Two B cations in equal amounts are in rock-salt order, whose gap may be far from a random alloy's. The layers share an AO plane at one interface and a BO₂ plane at the other, and the barriers are the mean of the two. Those planes leave no charge even where the cations' valences differ, so any electron gas is left out.", "definitions": "The barrier for electrons is the second layer's conduction edge less the first's, and that for holes is the first's valence edge less the second's. Of the four methods, the last is the result. The substrate only sets the lattice in the plane. Strain is positive under tension, against a lattice that in an alloy is interpolated linearly between calculated ones.", "barriers_from_the_first_layer_into_the_second_eV": {"r²SCAN": {"electrons": 2.665, "holes": -0.35}, "HSE06": {"electrons": 2.647, "holes": -0.149}, "dielectric-dependent hybrid": {"electrons": 2.848, "holes": 0.183}, "that hybrid with spin–orbit coupling": {"electrons": 2.862, "holes": 0.161}}, "calculated_alignment": "straddling (type I)", "layers": [{"material": "BaTiO₃", "is_an_ordered_model_of_an_alloy": false, "strains_along_the_cell_vectors_in_the_plane_percent": [-2.21, -2.21], "principal_strains_in_the_plane_percent": [-2.21, -2.21], "strain_along_the_growth_percent": 1.7, "mean_bonds_A": {"Ti–O": 1.979}, "mean_B_O_B_angles_degrees": {"in the plane": 180.0, "across the plane": 180.0}, "electronic_permittivity_r2scan": 6.0, "share_of_exact_exchange": 0.167, "orbitals_of_the_edges_r2scan": {"valence": {"O 2p": 1.0}, "conduction": {"Ti 3d": 1.0}}, "gap_eV": {"r²SCAN": 2.156, "HSE06": 3.223, "dielectric-dependent hybrid": 3.214, "that hybrid with spin–orbit coupling": 3.203}, "structure_before_relaxing_A": {"symbols": ["O", "O", "O", "O", "O", "O", "O", "O", "O", "O", "O", "O", "Ti", "Ti", "Ti", "Ti", "Ba", "Ba", "Ba", "Ba"], "cell": [[5.524, 0.0, 0.0], [0.0, 5.524, 0.0], [0.0, 0.0, 8.095968]], "positions": [[1.2429, 1.5191, -0.202422], [4.0049, 1.2429, 0.202422], [1.5191, 4.2811, -0.202422], [4.2811, 4.0049, 0.202422], [0.276169, 0.0, 2.023992], [2.485831, 2.762, 2.023992], [1.2429, 1.5191, 4.250406], [4.0049, 1.2429, 3.845562], [1.5191, 4.2811, 4.250406], [4.2811, 4.0049, 3.845562], [-0.276169, 0.0, 6.071976], [3.038169, 2.762, 6.071976], [0.0, 0.0, 0.0], [2.762, 2.762, 0.0], [0.0, 0.0, 4.047984], [2.762, 2.762, 4.047984], [2.762, 0.0, 2.023992], [0.0, 2.762, 2.023992], [2.762, 0.0, 6.071976], [0.0, 2.762, 6.071976]]}, "structure_after_relaxing_A": {"symbols": ["O", "O", "O", "O", "O", "O", "O", "O", "O", "O", "O", "O", "Ti", "Ti", "Ti", "Ti", "Ba", "Ba", "Ba", "Ba"], "cell": [[5.524, 0.0, 0.0], [0.0, 5.524, 0.0], [0.0, 0.0, 8.123792]], "positions": [[1.380992, 1.381013, 8.123798], [4.142992, 1.380987, -5e-06], [1.381008, 4.143013, 8.123798], [4.143008, 4.142987, -5e-06], [5e-06, 1.4e-05, 2.030948], [2.761995, 2.762014, 2.030948], [1.380992, 1.381013, 4.061891], [4.142992, 1.380987, 4.061901], [1.381008, 4.143013, 4.061891], [4.143008, 4.142987, 4.061901], [5.523995, -1.4e-05, 6.092844], [2.762005, 2.761986, 6.092844], [0.0, 0.0, 0.0], [2.762, 2.762, 0.0], [0.0, 0.0, 4.061896], [2.762, 2.762, 4.061896], [2.76201, 2.3e-05, 2.030948], [-1e-05, 2.762023, 2.030948], [2.76199, -2.3e-05, 6.092844], [1e-05, 2.761977, 6.092844]]}}, {"material": "LaAl₀.₇₅Lu₀.₂₅O₃", "is_an_ordered_model_of_an_alloy": true, "strains_along_the_cell_vectors_in_the_plane_percent": [0.42, 0.42], "principal_strains_in_the_plane_percent": [0.42, 0.42], "strain_along_the_growth_percent": 0.38, "mean_bonds_A": {"Al–O": 1.933, "Lu–O": 2.14}, "warning": "The check against measurements took every spin–orbit shift from r²SCAN, so it doesn't test this layer's valence edge's, which is the hybrid's own.", "spin_orbit_shift_of_the_valence_edge": {"method": "the dielectric-dependent hybrid, in the DFT code's", "k_mesh": [4, 4, 2], "eV": 0.023}, "mean_B_O_B_angles_degrees": {"in the plane": 159.6, "across the plane": 161.3}, "electronic_permittivity_r2scan": 4.42, "share_of_exact_exchange": 0.226, "orbitals_of_the_edges_r2scan": {"valence": {"O 2p": 0.766, "Lu 4f": 0.214, "La 5p": 0.006, "La 5d": 0.005, "La 4f": 0.005}, "conduction": {"O 2s": 0.035, "O 2p": 0.051, "Lu 5d": 0.006, "La 5d": 0.599, "La 4f": 0.308}}, "gap_eV": {"r²SCAN": 4.47, "HSE06": 5.721, "dielectric-dependent hybrid": 6.245, "that hybrid with spin–orbit coupling": 6.226}, "structure_before_relaxing_A": {"symbols": ["O", "O", "O", "O", "O", "O", "O", "O", "O", "O", "O", "O", "Al", "Al", "Al", "Lu", "La", "La", "La", "La"], "cell": [[5.524, 0.0, 0.0], [0.0, 5.524, 0.0], [0.0, 0.0, 7.75955]], "positions": [[1.2429, 1.5191, -0.194003], [4.0049, 1.2429, 0.194003], [1.5191, 4.2811, -0.194003], [4.2811, 4.0049, 0.194003], [0.276179, 0.0, 1.939888], [2.485821, 2.762, 1.939888], [1.2429, 1.5191, 4.073779], [4.0049, 1.2429, 3.685772], [1.5191, 4.2811, 4.073779], [4.2811, 4.0049, 3.685772], [-0.276179, 0.0, 5.819663], [3.038179, 2.762, 5.819663], [0.0, 0.0, 0.0], [2.762, 2.762, 0.0], [0.0, 0.0, 3.879775], [2.762, 2.762, 3.879775], [2.762, 0.0, 1.939888], [0.0, 2.762, 1.939888], [2.762, 0.0, 5.819663], [0.0, 2.762, 5.819663]]}, "structure_after_relaxing_A": {"symbols": ["O", "O", "O", "O", "O", "O", "O", "O", "O", "O", "O", "O", "Al", "Al", "Al", "Lu", "La", "La", "La", "La"], "cell": [[5.524, 0.0, 0.0], [0.0, 5.524, 0.0], [0.004314, 0.064222, 7.808381]], "positions": [[1.409347, 1.407086, 7.563075], [4.180706, 1.403331, 0.199672], [1.347608, 4.184891, 7.608709], [4.118967, 4.181136, 0.245307], [0.325865, 0.0808, 1.900602], [2.453099, 2.75412, 1.798227], [0.984076, 1.617475, 4.13198], [3.952889, 1.02208, 3.680726], [1.575425, 4.566142, 4.127655], [4.544238, 3.970747, 3.676401], [5.202449, -0.016578, 5.907779], [3.075215, 2.834102, 6.010154], [0.0, -0.0, 0.0], [2.762, 2.762, 0.0], [0.002157, 0.032111, 3.904191], [2.764157, 2.794111, 3.904191], [2.760512, -0.021062, 1.867228], [0.000556, 2.702203, 1.872218], [2.767802, 0.085284, 5.941153], [0.003757, 2.886019, 5.936163]]}}], "superlattice": {"thicknesses_A": {"BaTiO₃": 22.3, "LaAl₀.₇₅Lu₀.₂₅O₃": 25.4}, "atoms_held": [1, 3, 6, 8, 11, 14, 17, 20, 23, 26, 29, 31, 34, 36, 39, 42, 45, 48, 51, 53, 56, 59, 63, 66, 70, 73, 76, 79, 82, 85, 89, 92, 95, 98, 102, 105, 108, 111, 115, 118], "structure_before_relaxing_A": {"symbols": ["O", "O", "O", "O", "O", "O", "O", "O", "O", "O", "O", "O", "O", "O", "O", "O", "O", "O", "O", "O", "O", "O", "O", "O", "O", "O", "O", "O", "O", "O", "O", "O", "O", "Ti", "Ti", "Ti", "Ti", "Ti", "Ti", "Ti", "Ti", "Ti", "Ti", "Ti", "Ba", "Ba", "Ba", "Ba", "Ba", "Ba", "Ba", "Ba", "Ba", "Ba", "Ba", "O", "O", "O", "O", "O", "O", "O", "O", "O", "O", "O", "O", "O", "O", "O", "O", "O", "O", "O", "O", "O", "O", "O", "O", "O", "O", "O", "O", "O", "O", "O", "O", "O", "O", "O", "O", "O", "O", "O", "Al", "Al", "Al", "Al", "Al", "Al", "Al", "Al", "Al", "Al", "Lu", "Lu", "Lu", "La", "La", "La", "La", "La", "La", "La", "La", "La", "La", "La", "La", "La"], "cell": [[5.524, 0.0, 0.0], [0.0, 5.524, 0.0], [0.01402, 0.208722, 47.717666]], "positions": [[1.380992, 1.381013, 6e-06], [1.380992, 1.381013, 8.123798], [1.380992, 1.381013, 16.24759], [4.142992, 1.380987, 8.123787], [4.142992, 1.380987, 16.247579], [1.381008, 4.143013, 6e-06], [1.381008, 4.143013, 8.123798], [1.381008, 4.143013, 16.24759], [4.143008, 4.142987, 8.123787], [4.143008, 4.142987, 16.247579], [5.524005, 5.524014, 2.030948], [5.524005, 5.524014, 10.15474], [5.524005, 5.524014, 18.278532], [2.761995, 2.762014, 2.030948], [2.761995, 2.762014, 10.15474], [2.761995, 2.762014, 18.278532], [1.380992, 1.381013, 4.061891], [1.380992, 1.381013, 12.185683], [1.380992, 1.381013, 20.309475], [4.142992, 1.380987, 4.061901], [4.142992, 1.380987, 12.185693], [4.142992, 1.380987, 20.309485], [1.381008, 4.143013, 4.061891], [1.381008, 4.143013, 12.185683], [1.381008, 4.143013, 20.309475], [4.143008, 4.142987, 4.061901], [4.143008, 4.142987, 12.185693], [4.143008, 4.142987, 20.309485], [5.523995, 5.523986, 6.092844], [5.523995, 5.523986, 14.216636], [2.762005, 2.761986, 6.092844], [2.762005, 2.761986, 14.216636], [2.762005, 2.761986, 22.340428], [0.0, 0.0, -0.0], [5.524, 5.524, 8.123792], [5.524, 5.524, 16.247584], [2.762, 2.762, 8.123792], [2.762, 2.762, 16.247584], [5.524, 5.524, 4.061896], [5.524, 5.524, 12.185688], [5.524, 5.524, 20.30948], [2.762, 2.762, 4.061896], [2.762, 2.762, 12.185688], [2.762, 2.762, 20.30948], [2.76201, 5.524023, 2.030948], [2.76201, 5.524023, 10.15474], [2.76201, 5.524023, 18.278532], [5.52399, 2.762023, 2.030948], [5.52399, 2.762023, 10.15474], [5.52399, 2.762023, 18.278532], [2.76199, 5.523977, 6.092844], [2.76199, 5.523977, 14.216636], [5.52401, 2.761977, 6.092844], [5.52401, 2.761977, 14.216636], [5.52401, 2.761977, 22.340428], [1.406112, 1.35892, 24.047217], [1.410426, 1.423142, 31.855598], [1.41474, 1.487364, 39.663979], [4.181785, 1.419386, 24.492195], [4.186099, 1.483608, 32.300576], [4.190413, 1.54783, 40.108957], [4.180706, 1.403331, 0.199672], [1.344373, 4.136725, 24.092851], [1.348687, 4.200947, 31.901232], [1.353001, 4.265169, 39.709613], [4.120046, 4.197192, 24.53783], [4.12436, 4.261414, 32.346211], [4.128674, 4.325636, 40.154592], [4.118967, 4.181136, 0.245307], [0.326944, 5.620856, 26.193125], [0.331258, 0.161078, 34.001506], [0.335572, 0.2253, 41.809887], [2.454178, 2.770175, 26.09075], [2.458492, 2.834397, 33.899131], [2.462806, 2.898619, 41.707512], [0.985155, 1.633531, 28.424503], [0.989469, 1.697752, 36.232884], [0.993783, 1.761975, 44.041265], [3.953968, 1.038136, 27.973249], [3.958282, 1.102358, 35.78163], [3.962596, 1.16658, 43.590011], [1.576504, 4.582198, 28.420178], [1.580818, 4.64642, 36.228559], [1.585132, 4.710642, 44.03694], [4.545317, 3.986802, 27.968924], [4.549631, 4.051024, 35.777305], [4.553945, 4.115246, 43.585686], [5.199214, 5.459256, 22.391921], [5.203528, 5.523478, 30.200302], [5.207842, 5.5877, 38.008683], [5.212156, 5.651922, 45.817064], [3.076294, 2.850158, 30.302677], [3.080608, 2.91438, 38.111058], [3.084922, 2.978601, 45.919439], [5.525079, 5.540056, 24.292523], [5.529393, 5.604278, 32.100904], [5.533707, 5.6685, 39.909285], [2.763079, 2.778055, 24.292523], [2.767393, 2.842278, 32.100904], [2.771707, 2.9065, 39.909285], [2.762, 2.762, -0.0], [5.527236, 5.572166, 28.196714], [5.53155, 5.636388, 36.005095], [5.535864, 5.700611, 43.813476], [2.765236, 2.810166, 28.196714], [2.76955, 2.874388, 36.005095], [2.773864, 2.93861, 43.813476], [2.761591, 5.518994, 26.159751], [2.765905, 5.583216, 33.968132], [2.770219, 5.647438, 41.776513], [5.525635, 2.718258, 26.164741], [5.529949, 2.78248, 33.973122], [5.534263, 2.846702, 41.781503], [2.764567, 5.561118, 22.425295], [2.768881, 5.62534, 30.233676], [2.773195, 5.689562, 38.042057], [2.777509, 0.229784, 45.850438], [5.528836, 2.902074, 30.228686], [5.53315, 2.966296, 38.037067], [5.537464, 3.030518, 45.845448]]}, "structure_after_relaxing_A": {"symbols": ["O", "O", "O", "O", "O", "O", "O", "O", "O", "O", "O", "O", "O", "O", "O", "O", "O", "O", "O", "O", "O", "O", "O", "O", "O", "O", "O", "O", "O", "O", "O", "O", "O", "Ti", "Ti", "Ti", "Ti", "Ti", "Ti", "Ti", "Ti", "Ti", "Ti", "Ti", "Ba", "Ba", "Ba", "Ba", "Ba", "Ba", "Ba", "Ba", "Ba", "Ba", "Ba", "O", "O", "O", "O", "O", "O", "O", "O", "O", "O", "O", "O", "O", "O", "O", "O", "O", "O", "O", "O", "O", "O", "O", "O", "O", "O", "O", "O", "O", "O", "O", "O", "O", "O", "O", "O", "O", "O", "O", "Al", "Al", "Al", "Al", "Al", "Al", "Al", "Al", "Al", "Al", "Lu", "Lu", "Lu", "La", "La", "La", "La", "La", "La", "La", "La", "La", "La", "La", "La", "La"], "cell": [[5.524, 0.0, 0.0], [0.0, 5.524, 0.0], [0.01402, 0.208722, 47.717666]], "positions": [[1.425083, 1.362986, -0.133707], [1.380992, 1.381013, 8.123798], [1.385078, 1.390035, 16.259203], [4.142992, 1.380987, 8.123787], [4.14019, 1.390827, 16.270164], [1.380425, 4.10255, -0.123086], [1.381008, 4.143013, 8.123798], [1.384436, 4.141276, 16.261564], [4.143008, 4.142987, 8.123787], [4.139868, 4.141364, 16.271249], [5.566577, 5.523981, 2.021783], [5.524005, 5.524014, 10.15474], [5.539665, 5.535169, 18.27116], [2.727462, 2.754418, 2.034653], [2.761995, 2.762014, 10.15474], [2.741204, 2.766786, 18.340559], [1.377466, 1.380923, 4.071208], [1.380992, 1.381013, 12.185683], [1.397338, 1.367849, 20.428009], [4.142964, 1.376849, 4.046406], [4.142992, 1.380987, 12.185693], [4.11296, 1.359161, 20.351112], [1.382297, 4.145146, 4.068328], [1.381008, 4.143013, 12.185683], [1.414772, 4.197347, 20.420403], [4.145928, 4.141644, 4.044314], [4.143008, 4.142987, 12.185693], [4.140277, 4.161703, 20.325823], [5.519929, 5.522807, 6.078005], [5.523995, 5.523986, 14.216636], [2.766101, 2.761596, 6.113806], [2.762005, 2.761986, 14.216636], [2.843256, 2.81146, 22.322414], [-0.037611, 0.002538, 0.051621], [5.524, 5.524, 8.123792], [5.527259, 5.527893, 16.290805], [2.762, 2.762, 8.123792], [2.761308, 2.765209, 16.233427], [5.528702, 5.524258, 4.092555], [5.524, 5.524, 12.185688], [5.524474, 5.530203, 20.40429], [2.759146, 2.761114, 4.008332], [2.762, 2.762, 12.185688], [2.78366, 2.770544, 20.341343], [2.759525, 5.523583, 2.037673], [2.76201, 5.524023, 10.15474], [2.763422, 5.530828, 18.300239], [5.525617, 2.763892, 2.037608], [5.52399, 2.762023, 10.15474], [5.525466, 2.76881, 18.30056], [2.763196, 5.523438, 6.093236], [2.76199, 5.523977, 14.216636], [5.523444, 2.761713, 6.093231], [5.52401, 2.761977, 14.216636], [5.537052, 2.768901, 22.365543], [1.491561, 1.29656, 24.11954], [1.410426, 1.423142, 31.855598], [1.422717, 1.480049, 39.672433], [4.175846, 1.398183, 24.376442], [4.186099, 1.483608, 32.300576], [4.203461, 1.562508, 40.10377], [4.179862, 1.416029, 0.040391], [1.401841, 4.178557, 24.180353], [1.348687, 4.200947, 31.901232], [1.344233, 4.258925, 39.719419], [4.120683, 4.21767, 24.395682], [4.12436, 4.261414, 32.346211], [4.117276, 4.340033, 40.152075], [4.107612, 4.163417, 0.059285], [0.252645, 5.638427, 26.184301], [0.331258, 0.161078, 34.001506], [0.313713, 0.220793, 41.811639], [2.539033, 2.76488, 26.062069], [2.458492, 2.834397, 33.899131], [2.478512, 2.892869, 41.708941], [0.968094, 1.64762, 28.37831], [0.989469, 1.697752, 36.232884], [0.972669, 1.791023, 44.004476], [3.923217, 1.010071, 28.000167], [3.958282, 1.102358, 35.78163], [3.953681, 1.149834, 43.627597], [1.583594, 4.592464, 28.379386], [1.580818, 4.64642, 36.228559], [1.630027, 4.748349, 43.991552], [4.569704, 3.958935, 27.952648], [4.549631, 4.051024, 35.777305], [4.581222, 4.100223, 43.62776], [5.398856, 5.525682, 22.31841], [5.214555, 5.518098, 30.191597], [5.207842, 5.5877, 38.008683], [5.325887, 5.660082, 45.783116], [3.070161, 2.857344, 30.293213], [3.080608, 2.91438, 38.111058], [2.983613, 2.955148, 45.9238], [5.567377, 5.534719, 24.299919], [5.529393, 5.604278, 32.100904], [5.529445, 5.672956, 39.906027], [2.754355, 2.77049, 24.230897], [2.767393, 2.842278, 32.100904], [2.776673, 2.910049, 39.909695], [2.7798, 2.764214, 0.063572], [5.515937, 5.571135, 28.180504], [5.53155, 5.636388, 36.005095], [5.554662, 5.703253, 43.781155], [2.769645, 2.809584, 28.176398], [2.76955, 2.874388, 36.005095], [2.776591, 2.939821, 43.819312], [2.760492, 5.526229, 26.119224], [2.765905, 5.583216, 33.968132], [2.769628, 5.660261, 41.781644], [5.53684, 2.725549, 26.126522], [5.529949, 2.78248, 33.973122], [5.543867, 2.861563, 41.781827], [2.780522, 5.518278, 22.431085], [2.768232, 5.621984, 30.218344], [2.773195, 5.689562, 38.042057], [2.780962, 0.222992, 45.867926], [5.530393, 2.899463, 30.214829], [5.53315, 2.966296, 38.037067], [5.530819, 3.011334, 45.862649]]}}, "run_times": ["r²SCAN relaxation of a strained layer in the DFT code, 4 runs (20 atoms): 35 to 61 s each on 16 vCPUs (AMD EPYC, Intel Xeon).", "r²SCAN bands and permittivity of a strained layer in the DFT code, 2 runs (20 atoms): 29 to 74 s each on 16 vCPUs (AMD EPYC).", "r²SCAN, HSE06, dielectric-dependent hybrid and spin–orbit levels of a strained layer in the DFT code, 2 runs (20 atoms): 61 to 175 s each on 16 vCPUs (AMD EPYC).", "r²SCAN relaxation of the superlattice (120 atoms): 334 s on 16 vCPUs (Intel Xeon).", "r²SCAN levels of a strained layer in the DFT code, without and with spin–orbit coupling (20 atoms): 7 s on 32 vCPUs (AMD EPYC).", "dielectric-dependent hybrid levels of a strained layer in the DFT code, without and with spin–orbit coupling (20 atoms): 110 s on 32 vCPUs (AMD EPYC)."]}